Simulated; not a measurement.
{"series": "Knocking Zn, kicked with one shared ligand, off bare wurtzite ZnO(10-10), along the normal, after a modification (1 in the cell, or 0.7 per nm²)", "what_changes": "the modifier, and with it the site", "about": "These values are gathered from the members' own records, and the series may have further members that aren't given here. A pair of members is compared in the methods that have both. The methods disagree on it if two put it in opposite orders, each by more than any stated margin, and it's otherwise too close to tell if one is within that margin. Signs are counted likewise. A percentage is null where the mean size is within the margin. Agreement between methods doesn't show that they're right.", "quantities": [{"quantity": "the least kick that takes it off, in eV", "methods_and_checks": ["Molecular dynamics in r²SCAN in VASP, on few k-points, with each threshold found to within 3%. Where surfaces are compared, each has one site, chosen for its few bonds to the host, and beside a foreign atom if any is. It needn't be the easiest site. A group's atoms all get the same velocity, and the threshold for a recoil of just one of them could be quite different. A sample was searched again in other functionals. Three thresholds in r²SCAN were checked against electron-beam damage. A threshold's largest part is the energy to free an atom, which was checked by 24 elements' cohesive energies, without zero-point or spin–orbit terms. In r²SCAN those are a mean of 0.36 eV (6%) off, and the differences between elements 0.51 eV (25%), of which 94% have the right sign. The three thresholds meet the marks that were set beforehand, and those differences miss theirs, of 20%. Neither check has a surface of this sort, so it's unchecked."], "members": [{"member": "O replaced by 2 Cl: ZnCl from atom 116, with 4 bonds to Cl, O and Zn", "note": "ZnCl₂ leaves. Its own record lists doubts.", "r²SCAN": 6.93}, {"member": "O replaced by 2 F: ZnF from atom 113, with 4 bonds to F, O and Zn", "r²SCAN": 7.9}]}, {"quantity": "the frozen removal energy, in eV", "methods_and_checks": ["In VASP, on few k-points. The energy to take the kicked atoms far away with every atom frozen, theirs and the slab's, as single points on the r²SCAN structure. The slab and the free atoms are each neutral, and each the lowest that a few starting spins led to. The other methods start from r²SCAN's electronic states, and only rVV10 has long-range dispersion. Nothing relaxes, so it's more than a desorption energy. It can't be measured."], "members": [{"member": "O replaced by 2 Cl: ZnCl from atom 116, with 4 bonds to Cl, O and Zn", "note": "Its own record lists doubts.", "r²SCAN": 5.95, "r²SCAN+rVV10": 6.26, "PBEsol": 5.72, "RPBE": 4.2, "HSE06": 6.18}, {"member": "O replaced by 2 F: ZnF from atom 113, with 4 bonds to F, O and Zn", "r²SCAN": 6.26, "r²SCAN+rVV10": 6.52, "PBEsol": 5.92, "RPBE": 4.49, "HSE06": 6.48}], "agreement": {"margin": 0.1, "all methods": {"on_each_member's_sign": {"agree": 2, "disagree": 0}, "on_each_pair's_order": {"agree": 1, "disagree": 0}}, "r²SCAN+rVV10 against r²SCAN": {"on_each_member's_sign": {"agree": 2, "disagree": 0}, "on_each_pair's_order": {"agree": 1, "disagree": 0}, "mean_difference": 0.285, "mean_absolute_difference_as_percent_of_the_mean_size": 4.7, "mean_absolute_difference_in_changes_between_members_as_percent_of_their_mean_size": 16.1}, "PBEsol against r²SCAN": {"on_each_member's_sign": {"agree": 2, "disagree": 0}, "on_each_pair's_order": {"agree": 1, "disagree": 0}, "mean_difference": -0.285, "mean_absolute_difference_as_percent_of_the_mean_size": 4.7, "mean_absolute_difference_in_changes_between_members_as_percent_of_their_mean_size": 35.5}, "RPBE against r²SCAN": {"on_each_member's_sign": {"agree": 2, "disagree": 0}, "on_each_pair's_order": {"agree": 1, "disagree": 0}, "mean_difference": -1.76, "mean_absolute_difference_as_percent_of_the_mean_size": 28.8, "mean_absolute_difference_in_changes_between_members_as_percent_of_their_mean_size": 6.5}, "HSE06 against r²SCAN": {"on_each_member's_sign": {"agree": 2, "disagree": 0}, "on_each_pair's_order": {"agree": 1, "disagree": 0}, "mean_difference": 0.225, "mean_absolute_difference_as_percent_of_the_mean_size": 3.7, "mean_absolute_difference_in_changes_between_members_as_percent_of_their_mean_size": 3.2}}}]}